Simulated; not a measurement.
{"film": "TiN", "face": "TiN(100)", "precursor": "TiI4", "co_reactants": ["(CH3)3CNH2"], "about": "A calculated cycle of thermal atomic layer deposition (ALD), in growth on one face of the film itself, so it says nothing of nucleation on another material. Its values are calculated, and use a measurement only where they say so. The precursor and the process may never have been tried, and volatility wasn't calculated. * marks an adsorbed species, (g) a gas and (s) a solid. Formulas show which atoms are joined, and no multiple bonds.", "caveat": "In rev-vdW-DF2's tests of this slab with Cl, CO and an adatom, a finer k-mesh than the energies' moved an energy of adsorption by up to 0.03 eV (1.4%), a wider cell (where the site was the same) by 0.010 eV (0.5%), and more held layers by 0.12 eV (6.2%), where the percentages are of those energies' mean size. Its low work function can bring the program's warning of density in the vacuum, but 7.5 Å more vacuum moved the energies of NH₃, NH₂ and Br by under 0.001 eV (0.1% of their binding). Vibrations are taken on a rigid slab, so by the reduced mass the stretch of a bond to one of its N, other than H's, can be a quarter or more too low.", "series": ["Thermal ALD on TiN(100) with (CH3)3CNH2, in which the metal's precursor changes", "Thermal ALD on TiN(100) from TiI4, in which the co-reactant changes", "Thermal ALD from TiI4 and (CH3)3CNH2, in which the film or its face changes"], "conditions": "TiI4 at 10 Pa for 2 s, then (CH3)3CNH2 at 100 Pa for 10 s, each followed by 5 s in vacuum.", "method": {"slab": "The slab was cut from the crystal at rev-vdW-DF2's lattice (a = 4.230 Å), and is 6.4 Å thick, with its lowest 50% of atoms held and N and Ti outermost. In rev-vdW-DF2 it had the lowest surface energy of 6 endings with the film's own formula, of 6 low-index faces that aren't polar, each in its smallest cell.", "dft": "Plane-wave PAW DFT in our DFT code. Each adsorbed fragment and each step was calculated alone on a slab about 11 to 14 Å wide. Learned potentials proposed poses and paths, and rev-vdW-DF2 gave the structures and the adsorbates' harmonic vibrations. r²SCAN+rVV10, optB88-vdW and RPBE are single points on those. optB88-vdW is close kin to rev-vdW-DF2, so their agreement shows little. RPBE has no dispersion, and can leave a molecule unbound on those structures, which acts as a false barrier to its landing, so its kinetics means little for bulky precursors.", "network": "The steps were listed by rule: the loss of each ligand, the scissions of small fragments, chosen transfers of H and of ligands, and the ways to volatile products. A step outside that list may be faster. A metal complex or silane that any of our cycles doses is taken only in the pose in which it lands, even where a step makes it on the face. Some have a form that is lower by 0.2 to about 2 eV, so such a step can be far too slow. A larger ligand breaks down only by the one or two routes that a rough search with the learned potential PET-MAD found easiest, and takes H in one order. That choice matters: for one Ru precursor, adding other cycles' carbon fragments cut the growth 7 to 600 times, and the precursor's own deposition thousands of times. On a nitride the metal can also take one NH3, or a fragment of it, which may have fewer H as ligands leave. It keeps that while its other ligands leave in one assumed order. The metal and its N then join a nitride as at a kink, bare or with one adsorbed O, or in the further run with one halogen, and nitrides can grow in every run. No N bridges two adsorbed metal atoms, and the slab's own N can be bonded to, but leaves only by way of the solid. An amine or a hydrazine gives the metal N only by breaking on the face. For crowding, species with only N, H and the metal count as a co-reactant's, whichever reactant brought their N.", "rates": "Harmonic transition-state theory, on the adsorbates' own modes less a saddle's lowest, with those under 50 cm⁻¹ raised to that, and ideal gases with their full entropy. There's no tunnelling, and equivalent paths count once. Diffusion and a molecule's landing in its adsorbed state are assumed to have no barrier. An atom joins or leaves a solid, with no barrier, as a bare adatom. On a flat face a lone one usually lies well above the solid, so the last ligand may leave more easily at a real step or island. A metal atom can also do so with one of the face's O, as at a kink, and in a further run with one halogen. Either can give etching, which may or may not be real. Where DFT's layers of a compound film's own elements, or of Al or Zn, gather into islands, atoms also pass straight between those and the solids, which can speed etching as well as growth, though a step's values are a lone adatom's. Other atoms first have to leave theirs.", "simulation": "Our own mean-field rate equations, with 15 sites a nm² and nothing fitted to measurements, ran from the clean face for up to 100 cycles. Residues can go on building up for thousands, so even a growth that isn't marked as still changing may later fall, or stop. By-products never return, one with a metal, Si or B but no C or H leaves no faster than its vapour pressure in that functional allows (where it isn't also a reactant, and the calculated solids and 100 Pa of O2 can make it up; RPBE's is often many powers of ten above the others', and can give false etching), and the face keeps its structure. In a cycle, residues stay on top and block the face, and a solid that their chemical potentials favour is only noted. The precursor was also run by itself, on the steps that all its cycles on this face share, and once more with its metal's carbides, nitrides, oxides and phosphides free to grow and one atomic layer of the film within reach. Any carbon of its own can also become graphite, with no barrier, in a third such run, and in no other. In those three its own O, and its N except on a nitride, are crowded as its other fragments are. No other solid has a surface of its own, so the model can miss the growth of an oxide that ends a real window. The cycles ended sooner only where they repeated exactly, or were very slow to integrate. Any others are marked as still changing if their deposit varied by over 5% plus 0.005 atoms a nm² in the last 30, unless they swing. A swing's mean can depend on the time steps. The metal and each calculated compound of the film's two elements can grow, with no barrier to nucleation or to mixing, though a bare metal atom reaches a compound only through its pure solid, and one atomic layer of the earlier film can react in each cycle, or in the whole of a reactant's run by itself. Many windows rest on that depth. Bare foreign adatoms that are under 1e-20 a site name no solid, unless the face also holds islands of them, or bare carbon chains. A gas whose solids weren't calculated is assumed to have another halide's vapour pressure: TiI3 takes TiBr3's. In rev-vdW-DF2 at 300 °C, 37 pairs of one metal's like chlorides, bromides and iodides, of which at least one was under 100 Pa, differed by a mean 0.8 powers of ten (6% of the free energy of vaporisation), and Mo's and Rh's fluorides by up to 4.", "crowding": "A fragment's binding weakens as in DFT's layers of it, or of one with the same two or more atoms other than H, and steeply beyond the densest, which a small cell can make too sharp for a large ligand. Any other, and NH3, is raised by the layer's spreading pressure times its van der Waals footprint, and if it's volatile by at most its binding. Any attraction in DFT's layers is left out, unless single atoms gather into islands. A gas with a calculated vapour pressure counts as volatile above 1e-4 Pa, a sharp switch that can itself start or stop the growth. Only this cycle's own layers lend their curves, so another cycle on this face may crowd the same fragment differently. A molecule that may lie on top of the layer takes almost no room, so one that evaporates slowly can pile up past a layer. A metal complex's saddle is raised as its reactants are, and any other by the mean of its two sides. There are no hydrogen bonds between unlike species, so NH3 and H2O are hindered too much. In 5678 of our rev-vdW-DF2 calculations of a fragment or a saddle in a layer of another, made after this rule was chosen, the mean rise was 0.52 eV, and 0.80 eV by this rule, whose mean error was 0.50 eV (77% of the rises' mean size). 40% of those layers were of O, CO, Cl or F, and 75% on pure metals. A full layer can jam, since a step's products need their whole size in it, which can give a false lack of growth. Growth can be very sensitive to those sizes: making one residue 7% smaller cut one cycle's a hundredfold, and giving fragments that differ only in H their own sizes, in place of one, moved some onsets by over 200 K, in several functionals alike. The model also assumes that H crowds only H, that bare metal atoms crowd only each other, that a co-reactant's own O, N, halogen, Si, B, Al or Zn species crowd only each other (but for O beside a halide or oxide precursor), and that all the rest crowd each other. In DFT's layers those groups do crowd each other. The assumption stands in for a real layer's defects and for reactions on top of it, so the groups' amounts can add up to more than a real face holds. One further run has a single group. Where a layer was calculated in two cells, and its lone fragment binds more strongly in the wider one than in the narrower, that gain is left out, as is any smaller repulsion."}, "checks_against_measurements": ["This model missed our pass mark against published processes (70% of each outcome right, and temperatures within 50 K, better than guessing their median and 75% in order). So did an earlier version, whose cases guided its changes. It ran at its own doses, on flat faces, and is fitted to no case, but wasn't built blind to any. Growth counted, self-limited or not, at any temperature that the paper tried, unless one foreign solid stayed favoured. The figures are rev-vdW-DF2's. Its new cases are too few for a pass. Of 6 processes that grew the metal, it grew it in 3, but all of those are just old cases with one more dose. In 6 that grew an oxide or a nitride, it grew no metal, but nothing else either. For 7 precursors, its temperatures of decomposition were a mean 219 K from the published ones (42% of the absolute temperature; +162 K with its sign), or 120 K (23%; +40 K) if their carbon can become graphite, against 85 K for guessing their median. Many of the published ones are only upper bounds, and one is disputed. On the old cases, which are no test of the changes, it grew the metal in 19 of the 24 that did (RPBE in 4, and rev-vdW-DF2 in 2 if every adsorbate crowds every other), and wrongly in 3 of the 11 that didn't. It was off by 78 K (16%; +58 K) in 18 lowest reported temperatures of growth, against 47 K for guessing, and by 267 K (50%; +255 K) in 8 of decomposition, or 126 K (24%; +37 K) with graphite, against 86 K. Temperatures outside 50 to 650 °C count as those ends, and without graphite 9 of the 15 precursors didn't decompose below 650 °C. Most of the processes that grew the metal burn the ligands of Ru, Rh or Ir, and none confirms the model's growth from a chloride, or of a silicide or an aluminide.", "The model also missed our pass mark on published processes for Co, Cu, Ni, Pt, W and four nitrides, with no silicide or aluminide among them. They were listed beforehand, but the model was then changed after runs on closely related cycles, and a few weren't calculated. In rev-vdW-DF2 it grew the metal in 13 of 15 that did (7 if every adsorbate crowds every other, and 4 in RPBE), though two of those were only a Cu precursor's own decomposition. The count stayed at 13 until more of nitrogen's steps were added, which made it 14, but that came after these results had been seen, so the gain is no test. It grew the metal in just 2 of 12 more that had been set aside as poorer tests. It grew a conducting nitride in 2 of 10 that did, and only from 450 °C. Of 28 that gave an oxide, another nitride or nothing, it wrongly grew the conductor in 11 (4 with that crowding), and nothing in 14. With O₂ or O₃ as the only co-reactant, all 12 processes of Co, Cu, Ni and W really gave oxides, but it gave the metal in 7. It was off by a mean 122 K (23% of the absolute temperature; +89 K with its sign) in 11 lowest reported temperatures of growth, most of all on the nitrides, against 79 K for guessing their median. In 11 temperatures of decomposition, many only bounds and none on Cu or Ni, it was off by 264 K (51%; +264 K), or 135 K (26%; +84 K) with graphite, against 66 K. Those figures count as 650 °C the 2 that didn't grow below that, and the 7 that didn't decompose (1 with graphite).", "Against the tabulated enthalpies of 26 whole reactions of 12 precursors (halides, carbonyls and RuO₄), for each molecule of precursor, the mean absolute error was 1.57 eV (47% of the mean size) in rev-vdW-DF2, 1.59 (47%) in r²SCAN+rVV10, 1.94 (57%) in optB88-vdW and 1.76 (52%) in RPBE. Every one was too far uphill in every method, so the methods' spread doesn't show this error. VASP repeated three of them in all but RPBE, and was a further 0.05 to 0.36 eV uphill (2% to 13% of the error). In rev-vdW-DF2, 93 differences between them of over 0.3 eV (5.1 on average) were 15% off, and 95% had the right sign. So rev-vdW-DF2 missed our pass mark (0.5 eV and 15%). For 3 that burn two precursors' ligands, the mean absolute error was 5.53 eV (8.9% of the mean size) in rev-vdW-DF2, 4.46 (7.1%) in r²SCAN+rVV10, 5.67 (9.1%) in optB88-vdW and 4.88 (7.8%) in RPBE. So rev-vdW-DF2 missed our pass mark (the same).", "Against 15 barriers of small molecules on Ru, Rh, Ir and NiAl, derived from measurements (three are those of functionals that match molecular beams, one of them RPBE), the mean absolute error was 0.41 eV (46% of the mean size) in rev-vdW-DF2, 0.50 (55%) in r²SCAN+rVV10, 0.35 (39%) in optB88-vdW and 0.16 (18%) in RPBE. On average rev-vdW-DF2 put the 7 from the gas 0.56 eV (77%) too low, the 5 splittings on the surface 0.29 eV (31%) too low and the 3 recombinations 0.28 eV (22%) too high. In rev-vdW-DF2, 29 differences between them of over 0.2 eV (0.87 on average) were 58% off, and 86% had the right sign. So rev-vdW-DF2 missed our pass mark (0.2 eV and 25%, with differences under 50% off and 85% right in sign). RPBE met it. Trends between faces are barely tested. No measured case had a halogen, a precursor or a large ligand, or was on Mo or a silicide.", "Against 9 binding energies of H, O and small molecules on Ru, Rh and Ir, derived from measurements, the mean absolute error was 0.33 eV (29% of the mean size) in rev-vdW-DF2, 0.49 (43%) in r²SCAN+rVV10, 0.33 (29%) in optB88-vdW and 0.29 (25%) in RPBE. In rev-vdW-DF2, all of them were too strong. RPBE's error is mostly that of NH₃ and two alkanes, which it binds too weakly or not at all. In rev-vdW-DF2, 7 differences between them of over 0.2 eV (0.61 on average) were 25% off, and 100% had the right sign. So rev-vdW-DF2 missed our pass mark (0.2 eV and 25%, with differences under 50% off and 85% right in sign). Trends between faces are barely tested. No measured case had a halogen, a precursor or a large ligand, or was on Mo or a compound."], "this_network": {"fragments": 98, "steps": {"with a saddle": 167, "with no saddle on their lowest proposed path": 10, "with an estimated top": 9, "dropped, since a fragment of theirs falls apart by itself": 1, "left out for want of a value": 4}, "layers": 13, "left_out": ["Ti(NH2)I4* + H* → Ti(NH2)I3* + HI*", "Ti(NH3)I3* → Ti(NH2)(HI)I2*", "Ti(NH2)I2* → Ti(HI)(NH)I*", "Ti(NH2)I* → Ti(HI)(NH)*"]}, "how_steps_are_given": "Each functional's list is the reaction energy and the barrier (electronic, in eV), and log10 of the rate constant per second at 200, 300 and 400 °C. All are for the bare face, and count from reactants that lie apart, so crowding changes them. A rate is the constant times each reactant's coverage, and a landing's is for one site at its dose's pressure. The bonds and the prefactor are rev-vdW-DF2's, and the prefactor goes with the electronic barrier at 300 °C. The lists of fastest steps rank only scissions, chosen transfers and desorption, and not additions or most other reverse steps, which may be faster.", "cycle": {"simulation": "rev-vdW-DF2's at 400 °C", "outcome": "no growth of TiN", "route": "A closed route for one unit of film, which doesn't run at any useful rate. It's pieced together from the commonest steps in any of that simulation's cycles, with a preference for taking up a co-reactant and for ordinary by-products.", "net": {"reaction": "TiI4(g) + 3/2 (CH3)3CNH2(g) → TiN(s) + CH3C(CH2)CH3(g) + 1/2 CH3C(CH3)NH(g) + 1/2 CH3I(g) + 7/2 HI(g)", "electronic energy, and free energy at 200, 300 and 400 °C with each gas at 1 bar, in eV": {"rev-vdW-DF2": [2.8, 0.22, -0.2, -0.61], "r²SCAN+rVV10": [3.13, 0.55, 0.13, -0.28], "optB88-vdW": [2.88, 0.3, -0.12, -0.53], "RPBE": [2.93, 0.35, -0.06, -0.48]}, "agreement": "The functionals disagree on the sign at 300 °C, where they differ by up to 0.33 eV, or 259% of its mean size."}, "doses": [{"dose": "TiI4", "sum": "TiI4(g) → TiI3* + I*", "steps": [{"step": "TiI4(g) → TiI4*", "rev-vdW-DF2": [-1.92, 0.0, 3.5, 3.5, 3.5], "r²SCAN+rVV10": [-2.62, 0.0, 3.5, 3.5, 3.5], "optB88-vdW": [-2.16, 0.0, 3.5, 3.5, 3.5], "RPBE": [-0.71, 0.0, 3.5, 3.5, 3.5]}, {"step": "TiI4* → TiI3* + I*", "note": "Its top is the highest of several saddles.", "rev-vdW-DF2": [-1.39, 0.03, 11.7, 11.8, 11.8], "r²SCAN+rVV10": [-1.43, 0.03, 11.7, 11.8, 11.8], "optB88-vdW": [-1.34, 0.04, 11.6, 11.7, 11.7], "RPBE": [-0.9, 0.19, 10.0, 10.3, 10.6], "bonds_at_the_saddle": "Ti–I 2.71 Å", "log10_prefactor": 12.0}]}, {"dose": "(CH3)3CNH2", "sum": "TiI3* + 3/2 (CH3)3CNH2(g) + I* → TiN(s) + CH3C(CH2)CH3(g) + 1/2 CH3C(CH3)NH(g) + 1/2 CH3I(g) + 7/2 HI(g)", "steps": [{"step": "(CH3)3CNH2(g) → (CH3)3CNH2*", "times": "3/2", "rev-vdW-DF2": [-1.07, 0.0, 5.0, 4.9, 4.9], "r²SCAN+rVV10": [-1.21, 0.0, 5.0, 4.9, 4.9], "optB88-vdW": [-1.19, 0.0, 5.0, 4.9, 4.9], "RPBE": [-0.1, 0.0, 1.0, 1.1, 1.2]}, {"step": "(CH3)3CNH2* → CH3C(CH2)(CH3)NH2* + H*", "rev-vdW-DF2": [0.9, 1.36, -1.2, 1.1, 2.7], "r²SCAN+rVV10": [0.66, 1.35, -1.1, 1.2, 2.8], "optB88-vdW": [0.79, 1.42, -1.9, 0.5, 2.2], "RPBE": [1.0, 1.6, -3.7, -1.0, 0.9], "bonds_at_the_saddle": "C–H 1.58 Å", "log10_prefactor": 13.0}, {"step": "CH3C(CH2)(CH3)NH2* → CH3C(CH2)CH3* + NH2*", "rev-vdW-DF2": [0.14, 0.86, 5.6, 7.1, 8.2], "r²SCAN+rVV10": [0.15, 0.94, 4.8, 6.5, 7.7], "optB88-vdW": [0.06, 0.81, 6.1, 7.6, 8.6], "RPBE": [0.04, 0.77, 6.6, 8.0, 8.9], "bonds_at_the_saddle": "C–N 2.24 Å", "log10_prefactor": 14.7}, {"step": "(CH3)3CNH2* → (CH3)3CNH* + H*", "times": "1/2", "rev-vdW-DF2": [0.73, 1.05, 2.9, 4.6, 5.8], "r²SCAN+rVV10": [0.51, 1.03, 3.1, 4.8, 5.9], "optB88-vdW": [0.6, 1.09, 2.6, 4.3, 5.5], "RPBE": [0.65, 1.14, 2.0, 3.8, 5.1], "bonds_at_the_saddle": "N–H 1.52 Å", "log10_prefactor": 13.9}, {"step": "(CH3)3CNH* → CH3C(CH3)NH* + CH3*", "times": "1/2", "rev-vdW-DF2": [0.7, 1.54, -2.8, 0.0, 2.0], "r²SCAN+rVV10": [0.71, 1.6, -3.5, -0.5, 1.5], "optB88-vdW": [0.67, 1.53, -2.7, 0.1, 2.0], "RPBE": [0.56, 1.64, -3.9, -0.9, 1.2], "bonds_at_the_saddle": "C–C 2.29 Å", "log10_prefactor": 13.5}, {"step": "CH3C(CH2)CH3* → CH3C(CH2)CH3(g)", "rev-vdW-DF2": [0.64, 0.64, 10.1, 11.1, 11.8], "r²SCAN+rVV10": [0.79, 0.79, 8.6, 9.9, 10.7], "optB88-vdW": [0.76, 0.76, 8.9, 10.1, 11.0], "RPBE": [-0.29, 0.0, 13.0, 13.1, 13.1], "log10_prefactor": 16.8}, {"step": "CH3C(CH3)NH* → CH3C(CH3)NH(g)", "times": "1/2", "rev-vdW-DF2": [1.04, 1.04, 6.6, 8.3, 9.5], "r²SCAN+rVV10": [1.15, 1.15, 5.4, 7.3, 8.7], "optB88-vdW": [1.13, 1.13, 5.6, 7.5, 8.8], "RPBE": [0.27, 0.27, 13.0, 13.1, 13.1], "log10_prefactor": 17.5}, {"step": "TiI3* + NH2* → Ti(NH2)I3*", "rev-vdW-DF2": [-1.54, 0.13, 10.6, 10.9, 11.0], "r²SCAN+rVV10": [-1.45, 0.18, 10.1, 10.4, 10.7], "optB88-vdW": [-1.5, 0.14, 10.5, 10.8, 11.0], "RPBE": [-1.24, 0.3, 8.8, 9.4, 9.8], "bonds_at_the_saddle": "Ti–N 4.12 Å", "log10_prefactor": 12.0}, {"step": "Ti(NH2)I3* → Ti(NH)I3* + H*", "rev-vdW-DF2": [0.73, 1.27, 0.9, 3.0, 4.5], "r²SCAN+rVV10": [0.58, 1.32, 0.4, 2.6, 4.2], "optB88-vdW": [0.63, 1.34, 0.2, 2.4, 4.0], "RPBE": [0.67, 1.36, 0.0, 2.3, 3.9], "bonds_at_the_saddle": "N–H 1.39 Å", "log10_prefactor": 14.2}, {"step": "Ti(NH)I3* → Ti(NH)I2* + I*", "rev-vdW-DF2": [0.35, 0.45, 7.8, 8.7, 9.3], "r²SCAN+rVV10": [0.32, 0.47, 7.6, 8.5, 9.1], "optB88-vdW": [0.32, 0.43, 8.1, 8.9, 9.4], "RPBE": [0.03, 0.37, 8.7, 9.4, 9.9], "bonds_at_the_saddle": "Ti–I 4.25 Å", "log10_prefactor": 12.7}, {"step": "Ti(NH)I2* → TiNI2* + H*", "rev-vdW-DF2": [0.75, 1.23, 0.5, 2.5, 4.0], "r²SCAN+rVV10": [0.59, 1.25, 0.2, 2.3, 3.8], "optB88-vdW": [0.65, 1.29, -0.2, 2.0, 3.5], "RPBE": [0.7, 1.31, -0.5, 1.8, 3.4], "bonds_at_the_saddle": "N–H 1.36 Å", "log10_prefactor": 13.3}, {"step": "TiNI2* → TiNI* + I*", "rev-vdW-DF2": [1.02, 1.31, -1.4, 1.0, 2.7], "r²SCAN+rVV10": [0.86, 1.29, -1.2, 1.2, 2.9], "optB88-vdW": [0.97, 1.29, -1.2, 1.2, 2.9], "RPBE": [0.82, 1.34, -1.7, 0.8, 2.5], "bonds_at_the_saddle": "Ti–I 4.55 Å", "log10_prefactor": 12.5}, {"step": "TiNI* → TiN* + I*", "note": "Its lowest proposed path had no saddle. Any further barrier is the height of a pose on that path over the lowest one.", "rev-vdW-DF2": [0.95, 1.03, 2.2, 4.2, 5.6], "r²SCAN+rVV10": [1.12, 1.23, 0.0, 2.4, 4.1], "optB88-vdW": [0.94, 1.02, 2.3, 4.2, 5.6], "RPBE": [0.99, 1.13, 1.1, 3.3, 4.8], "log10_prefactor": 13.2}, {"step": "TiN* → TiN(s), as at a kink, with no saddle by assumption", "reaction_energy_eV": {"rev-vdW-DF2": -4.02, "r²SCAN+rVV10": -4.18, "optB88-vdW": -3.94, "RPBE": -3.71}}, {"step": "CH3* + I* → CH3I*", "times": "1/2", "rev-vdW-DF2": [1.34, 1.63, -4.8, -1.8, 0.4], "r²SCAN+rVV10": [1.76, 1.81, -6.7, -3.3, -0.9], "optB88-vdW": [1.46, 1.69, -5.4, -2.3, -0.1], "RPBE": [1.46, 1.83, -6.9, -3.5, -1.1], "bonds_at_the_saddle": "C–I 2.72 Å", "log10_prefactor": 12.6}, {"step": "CH3I* → CH3I(g)", "times": "1/2", "rev-vdW-DF2": [0.53, 0.53, 10.0, 10.8, 11.3], "r²SCAN+rVV10": [0.63, 0.63, 9.0, 10.0, 10.6], "optB88-vdW": [0.61, 0.61, 9.1, 10.1, 10.7], "RPBE": [-0.11, 0.0, 13.0, 13.1, 13.1], "log10_prefactor": 15.5}, {"step": "H* + I* → HI*", "times": "7/2", "rev-vdW-DF2": [1.23, 1.26, 0.3, 2.7, 4.5], "r²SCAN+rVV10": [1.61, 1.64, -3.7, -0.6, 1.6], "optB88-vdW": [1.35, 1.38, -1.0, 1.7, 3.6], "RPBE": [1.29, 1.33, -0.3, 2.2, 4.0], "bonds_at_the_saddle": "I–H 1.65 Å", "log10_prefactor": 13.8}, {"step": "HI* → HI(g)", "times": "7/2", "rev-vdW-DF2": [0.37, 0.37, 11.2, 11.7, 12.1], "r²SCAN+rVV10": [0.43, 0.43, 10.5, 11.1, 11.6], "optB88-vdW": [0.43, 0.43, 10.5, 11.2, 11.6], "RPBE": [-0.07, 0.0, 13.0, 13.1, 13.1], "log10_prefactor": 15.0}]}]}, "competing_reactions": {"fastest_steps_of_each_reactant_and_ligand": {"TiI4*": [{"step": "TiI4* → TiI3* + I*", "values": "as above"}, {"step": "TiI4* + H* → TiI3* + HI*", "note": "Its top is the highest of several saddles.", "rev-vdW-DF2": [-0.15, 0.31, 7.5, 8.3, 8.8], "r²SCAN+rVV10": [0.19, 0.43, 6.2, 7.2, 7.9], "optB88-vdW": [0.01, 0.42, 6.3, 7.3, 7.9], "RPBE": [0.39, 0.54, 5.0, 6.2, 7.0], "bonds_at_the_saddle": "Ti–I 2.69 Å, I–H 2.85 Å", "log10_prefactor": 11.0}, {"step": "TiI4* → TiI4(g)", "rev-vdW-DF2": [1.92, 1.92, -2.7, 0.7, 3.0], "r²SCAN+rVV10": [2.62, 2.62, -10.1, -5.4, -2.2], "optB88-vdW": [2.16, 2.16, -5.3, -1.4, 1.2], "RPBE": [0.71, 0.71, 10.3, 11.4, 12.2], "log10_prefactor": 17.6}], "(CH3)3CNH2*": [{"step": "(CH3)3CNH2* → (CH3)3CNH2(g)", "rev-vdW-DF2": [1.07, 1.07, 6.6, 8.4, 9.6], "r²SCAN+rVV10": [1.21, 1.21, 5.1, 7.2, 8.6], "optB88-vdW": [1.19, 1.19, 5.3, 7.3, 8.7], "RPBE": [0.1, 0.1, 13.0, 13.1, 13.1], "log10_prefactor": 17.8}, {"step": "(CH3)3CNH2* → (CH3)3CNH* + H*", "values": "as above"}, {"step": "(CH3)3CNH2* → CH3C(CH2)(CH3)NH2* + H*", "values": "as above"}]}, "the_precursor_alone": {"about": "One dose and purge of the precursor on the clean face at 400 °C, in rev-vdW-DF2's simulation.", "gases_given_off_less_taken_up_per_nm2": {"TiI4(g)": -1.7, "TiI3(g)": 0.7, "I2(g)": 0.0076}, "left_on_each_nm2": {"I*": 1.6, "TiI3*": 0.96}, "one_of_its_routes": "TiI4(g) → TiI3* + I*", "steps": [{"step": "TiI4(g) → TiI4*", "values": "as above"}, {"step": "TiI4* → TiI3* + I*", "values": "as above"}]}, "by_thermodynamics": {"about": "Each reactant's most favourable overall reaction by itself or with the film, whatever its rate, among the calculated solids and this network's gases, by rev-vdW-DF2's free energy at 300 °C.", "TiI4": "none", "(CH3)3CNH2": {"reaction": "(CH3)3CNH2(g) → 5/4 C(s) + 1/2 N2(g) + 11/4 CH4(g)", "electronic energy, and free energy at 200, 300 and 400 °C with each gas at 1 bar, in eV": {"rev-vdW-DF2": [-0.53, -2.19, -2.48, -2.77], "r²SCAN+rVV10": [-0.49, -2.15, -2.44, -2.73], "optB88-vdW": [-0.62, -2.29, -2.58, -2.87], "RPBE": [-0.92, -2.58, -2.88, -3.17]}, "agreement": "The functionals agree on the sign at 300 °C, where they differ by up to 0.44 eV, or 17% of its mean size."}}, "decomposition_in_the_gas": {"method": "Single points in Gaussian bases in our DFT code, on PBE0-D3(BJ) structures, for the single steps that a search with the learned potential OrbMol-v2 found likeliest. Saddles have transition-state theory's rates, and bonds that break without one a ceiling, from rejoining at every collision. The rates are for 10 Pa of the vapour in 100 Pa of N2, and are forward ones alone, so less is lost where the products rejoin. Surfaces, chains and routes of several steps aren't counted, and can be far faster. Against 5 measured rates of silanes' and aluminium alkyls' eliminations at high pressure, the rates were off by a mean factor of 18.1 in ωB97M-V, 19.8 in PBE0-D3(BJ) and 86.0 in r²SCAN-D4. As free-energy barriers, in ωB97M-V, 8 differences between them of over 0.2 eV (0.68 on average) were 29% off, and 100% had the right sign. So ωB97M-V missed our pass mark (tenfold, with differences under 50% off and 85% right in sign). No transition metal's rate was checked, nor the slowing at low pressure. These rates aren't in the simulation.", "TiI4": {"fastest_at_400_°C": "TiI4 → TiI3 + I", "doubts": ["Some of these results are doubtful; see the notes after them."], "log10 of a ceiling on the calculated channels' forward rate per second at 200, 300 and 400 °C": {"ωB97M-V": [-5.8, -2.7, -0.6], "PBE0-D3(BJ)": [-9.5, -5.7, -3.1], "r²SCAN-D4": [-12.3, -7.9, -4.9], "ωB97M(2)": [-12.8, -8.3, -5.2], "CCSD(T)": [-11.4, -7.2, -4.3]}, "notes_on_the_results": {"doubts": ["ωB97M-V's energy of TiI4 → TiI3 + I is 59 kJ/mol below CCSD(T)'s 280 (both electronic), so the main value is unsure."]}}, "(CH3)3CNH2": {"fastest_at_400_°C": "(CH3)3CNH2 → CH3C(CH3)NH2 + CH3", "log10 of a ceiling on the calculated channels' forward rate per second at 200, 300 and 400 °C": {"ωB97M-V": [-17.9, -11.6, -7.0], "PBE0-D3(BJ)": [-16.1, -9.9, -5.6], "r²SCAN-D4": [-13.8, -7.9, -3.9], "ωB97M(2)": [-18.6, -12.3, -7.6], "CCSD(T)": [-18.3, -11.8, -7.1]}}}}, "simulated_growth": {"about": "Simulated every 25 °C. Growth is the metal's atoms a nm² in the last cycle, and counts from 0.15. It's unlimited, as in chemical vapour deposition, if it's over 30 or if a dose of the precursor by itself still deposits over a quarter as much after 200 to 1,900 s of it, on the shared steps, which lack any traps or routes that this cycle's add. That deposit may then still be changing, by tenfold or more. What one reactant deposits otherwise is named at about that share, and etching is a net loss of the metal. Such rates assume an endless supply of gas. Self-limited growth needn't be saturated, since the cycle may clear the residues that stop a reactant by itself. A window is where growth is self-limited, the metal's share of the deposit is within 9 at.% of the film's, the precursor doesn't go on depositing with its residues, and no foreign solid is named. One is named only if it's favoured at the end of every dose (in unlimited growth, of the precursor's), among the elements and the incomplete set of compounds, nearly all binary, that were calculated. The face also has to hold over one atom a nm² of each of its foreign elements, even if only in whole ligands, so a solid may be favoured within a window too. Of several, the one that gains most for each of its atoms is named, though another may be more stable. All four functionals put every checked deposition from a halide, a carbonyl or RuO4 too far uphill, by about half of its enthalpy's mean size, so a lack of growth, or etching, may be false even where they agree.", "doubt": "On a nitride the model has only some of the states through which a real cycle may run, and the metal has to lose its halogens and organic ligands before it joins the film. That can decide the outcome, so a lack of growth may be false.", "rev-vdW-DF2": {"outcomes": {"50 to 650 °C": "no growth of TiN"}, "°C": [100, 150, 200, 250, 300, 350, 400], "Ti in a cycle": [0, 0, 0, 0, 0, 0, 0.0065], "N in a cycle": [0, 0, 0, 0, 0, 0, 0.0065], "Ti from the precursor alone": [0, 0, 0, 0, 0, 0, 0], "at_400_°C_where_the_cycles_give_no_growth": {"left_on_each_nm2": {"TiNI3*": 0.78, "Ti(NH)I3*": 0.7, "I*": 0.52, "TiNI2*": 0.15}, "most_limiting_step": "H* + I* → HI*, in the dose and purge of TiI4. Its barrier on the bare face is 1.26 eV. Made ten times faster both ways, it raises the growth a few cycles later from 0.0064 to 0.041, the most of 27 tried that pile up no residue. Over the last 20 of 200 more cycles the mean growth is 0.033 with that haste, and 0.0064 without."}}, "r²SCAN+rVV10": {"outcomes": {"50 to 650 °C": "no growth of TiN"}, "°C": [100, 150, 200, 250, 300, 350, 400], "Ti in a cycle": [0, 0, 0, 0, 0, 0, 0], "N in a cycle": [0, 0, 0, 0, 0, 0, 0], "Ti from the precursor alone": [0, 0, 0, 0, 0, 0, 0], "at_400_°C_where_the_cycles_give_no_growth": {"left_on_each_nm2": {"I*": 5.5}}}, "optB88-vdW": {"outcomes": {"50 to 650 °C": "no growth of TiN"}, "°C": [100, 150, 200, 250, 300, 350, 400], "Ti in a cycle": [0, 0, 0, 0, 0, 0, 0.014], "N in a cycle": [0, 0, 0, 0, 0, 0, 0.014], "Ti from the precursor alone": [0, 0, 0, 0, 0, 0, 0], "at_400_°C_where_the_cycles_give_no_growth": {"left_on_each_nm2": {"I*": 0.82, "TiNI3*": 0.62, "Ti(NH)I3*": 0.48, "TiNI2*": 0.14}, "most_limiting_step": "TiNI* → TiN* + I*, in the dose and purge of (CH3)3CNH2. Its barrier on the bare face is 1.02 eV. Made ten times faster both ways, it raises the growth a few cycles later from 0.014 to 0.057, the most of 31 tried that pile up no residue. Over the last 20 of 200 more cycles the mean growth is 0.057 with that haste, and 0.014 without."}}, "RPBE": {"outcomes": {"50 to 650 °C": "no growth of TiN"}, "°C": [100, 150, 200, 250, 300, 350, 400], "Ti in a cycle": [0, 0, 0, 0, 0, 0, 0], "N in a cycle": [0, 0, 0, 0, 0, 0, 0], "Ti from the precursor alone": [0, 0, 0, 0, 0, 0, 0], "at_400_°C_where_the_cycles_give_no_growth": {"left_on_each_nm2": {"I*": 1.8}}}, "rev-vdW-DF2, if every adsorbate crowds every other": {"50 to 650 °C": "no growth of TiN"}, "rev-vdW-DF2, if a metal atom can join or leave the film with one halogen, as at a kink": {"50 to 650 °C": "no growth of TiN"}}, "one_simulated_cycle": {"about": "Cycle 100 of rev-vdW-DF2's simulation at 400 °C, on each nm². Only the largest amounts are given.", "doses": [{"dose": "TiI4", "gases_given_off_less_taken_up": {"TiI4(g)": -0.71, "TiI3(g)": 0.7, "HI(g)": 0.36, "H2(g)": 0.0098, "I2(g)": 0.0078}, "left_after_its_purge": {"TiNI3*": 1.2, "I*": 0.75, "Ti(NH)I3*": 0.32}, "change_in_solids": {}}, {"dose": "(CH3)3CNH2", "gases_given_off_less_taken_up": {"(CH3)3CNH2(g)": -0.98, "CH3C(CH3)NH(g)": 0.97, "CH3(g)": 0.93, "HI(g)": 0.35, "H2(g)": 0.11, "CH4(g)": 0.036, "CH3C(CH2)CH3(g)": 0.013}, "left_after_its_purge": {"TiNI3*": 0.78, "Ti(NH)I3*": 0.7, "I*": 0.52, "TiNI2*": 0.15}, "change_in_solids": {}}]}, "simulated_window_up_to_400_°C": {"rev-vdW-DF2": "none", "r²SCAN+rVV10": "none", "optB88-vdW": "none", "RPBE": "none", "agreement": "No functional has one.", "rev-vdW-DF2, if every adsorbate crowds every other": "none", "rev-vdW-DF2, if the steps whose tops weren't found have no barrier": "none", "rev-vdW-DF2, if a metal atom can join or leave the film with one halogen, as at a kink": "none"}}